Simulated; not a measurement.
{"what": "Modifying a surface, as before an etch: added F, on W(110), with half a layer of O in threefold hollows (2×1)", "coverage": "24 F atoms in the cell, which is 21.2 per nm², or 3/2 for each (1×1) cell of the unreconstructed face", "series": "The coverage changes, through 4, 8, 12, 16 and 24 in the cell.", "method": "Plane-wave PAW DFT in our DFT code, with a smooth cutoff centred on 570 eV, a Γ-centred 3×3 mesh, a dipole correction, and Gaussian smearing of 0.2 eV, extrapolated to zero. Slabs and gases were relaxed in r²SCAN+rVV10. RPBE and rev-vdW-DF2 are single points on the r²SCAN+rVV10 structures and lattice, and of those only rev-vdW-DF2 has dispersion. The cell keeps the untreated lattice, so a modified layer can be strained. Energies have no zero-point, thermal or spin–orbit terms, and none is a barrier. Each slab's energy had a search for lower electronic states, spin-polarised ones included. Each gas is the lowest of a few shapes, in each functional's own lowest spin, which needn't be the measured ground state.", "starting_surface": "W₆₄O₈, over 113.1 Å². The slab was cut from the bulk crystal, with 4 atomic layers. The lowest 2 are held at the bulk's places.", "search": "Basin hopping with short anneals, on the learned potentials PET-MAD-XS and PET-MAD-S (1.6), which have no spin, tried 18,879 structures, with the added atoms on the surface, in its bonds and beneath it. From the lowest, 400 more were tried on another learned potential. In at least one round the lowest there didn't count, as part of its layer had come off or stood too high. The lowest structures on like materials were also tried here, first on a learned potential. The surface's own atoms could move, but none was added or lost. A structure didn't count if a molecule had come off, if two like added atoms had bonded, if one lay among the held atoms, or if it stood over 6 Å above the starting top. DFT calculated 21 of them and relaxed 17, with PET-MAD-S choosing the optimiser's steps. DFT ranked them without spin, apart from the few that had a search for lower states, and then tried 19 of the others again with spin. The lowest in this cell needn't be the real surface's form, nor one that it can reach.", "known_errors": "This kind's check against measurements passed for structures, and missed for energies and levels. In r²SCAN+rVV10, 25 bond lengths of adatoms on metals, Si and Ge were off by a mean 1.3% (0.03 Å), and the commonest site was right in all 30 layers, though for I on Ni(100) the lowest structure was a rebuilt one, and not the measured overlayer. It overbound H, O, Cl and I on metals by a mean 12% of the bond to the free atom (0.41 eV in 14 cases, against a mark of 8%), and by 28% in the four with a halogen. On those 14, rev-vdW-DF2 erred by 12% and RPBE by 5%. They take the lowest calculated coverage, which can be below the measured one. In r²SCAN+rVV10, eight changes of a work function, ionisation energy or electron affinity were off by a mean 38% (0.51 eV, against a mark of 25%), and 11 of 12 measured signs were right. The largest error was 87% (2.6 eV), for O on diamond, where the search found a rebuilt layer that the real surface needn't have. Against nine measured enthalpies of reactions among main-group gases, the bare electronic energies were off by a mean 2% (0.16 eV) in r²SCAN+rVV10, 8% in RPBE, 5% in rev-vdW-DF2 and 2% in HSE06. Against four of tungsten's fluorides, which also lack spin–orbit coupling, r²SCAN+rVV10 overbound by a mean 7% (0.9 eV). Removal energies haven't been checked against measurements, and aren't etch rates. They can jump by several eV between coverages, with how well the hole heals. Of about 1,600 whose remaining atoms another calculation also reached, a fifth were over 10% lower with the rest in its lowest known form. RPBE's removal energies can be far below the others'. In one test each on Si, TiN and HfO₂, relaxing the slabs in RPBE at its own volume raised them by 1, 5 and 19% (up to 0.65 eV), which closed under a fifth of that difference. A second search, twice as hard and from another seed, ended over 0.05 eV a cell above or below the first in 3 of 78 plain overlayers, and in 33 of 76 rebuilt layers. Those 33 differed by a median 3% of the mean reaction energy (0.04 eV), and four by over 10%. On the same structures and one k-point, VASP differed from our DFT code by a mean 0.7% in both 173 reaction energies (0.01 eV) and 100 removal energies (0.03 eV). Lower structures can still have been missed. A rebuilt layer's shift of levels depends on the structure that its search ended in, which all the methods share. In 76 such layers a second search moved it by a mean 22% (0.24 eV) in r²SCAN+rVV10, and by up to 2 eV, with a change of sign. It moved 78 plain overlayers' shifts by a mean 4%, and seven of those by 0.05 to 0.5 eV.", "lowest_structure_in_r²SCAN+rVV10": "Back bonds broken in the cell: 19. Added atoms that lie beneath a neighbour: 4. The starting surface's adsorbed O counts among its own atoms, so an O's hop to another site also breaks back bonds. Atoms other than H, N, O, S and halogens that lie over 1.2 Å from the starting places that they best match: 3 W (up to 6.0 Å; 3 lifted by over 1.5 Å, and at most 4.8). New bonds among the surface's own atoms: 1 W–O.", "reaction_energies_eV (negative is downhill)": [{"reaction": "1/2 F₂(g) → F(surface)", "mean_from_the_starting_surface": {"r²SCAN+rVV10": -3.47, "RPBE": -3.0, "rev-vdW-DF2": -3.26}, "methods_on_its_sign": "they agree", "mean_from_16_to_24_in_the_cell": {"r²SCAN+rVV10": -3.16, "RPBE": -2.68, "rev-vdW-DF2": -2.95}}, {"reaction": "F(g) → F(surface)", "mean_from_the_starting_surface": {"r²SCAN+rVV10": -4.33, "RPBE": -3.98, "rev-vdW-DF2": -4.43}, "methods_on_its_sign": "they agree"}, {"reaction": "HF(g) → F(surface) + 1/2 H₂(g)", "mean_from_the_starting_surface": {"r²SCAN+rVV10": -0.66, "RPBE": -0.3, "rev-vdW-DF2": -0.55}, "methods_on_its_sign": "they agree"}], "taking_off_an_atom": {"about": "The energy to take one atom of the surface into the gas, alone or with ligands from within 5 Å. PET-MAD-S ranked up to 12 unlike atoms that have enough within that reach, mostly with only their own and the nearest others, and DFT relaxed what the easiest of those left behind. That had no further search, so each value is an upper bound on its reaction's energy in this cell. A lone atom was taken from a modified site. Bonds and moves are net changes, since a like atom can drop into the hole. Only these products were tried.", "from_this_surface": [{"leaves_as": "WF₅(g)", "its_unpaired_electrons_in_r²SCAN+rVV10": 1, "energy_eV": {"r²SCAN+rVV10": 2.47, "RPBE": 1.37, "rev-vdW-DF2": 2.35}, "methods_on_the_sign": "they agree", "bonds_cut": {"W–O": 1}, "its_ligands": "It had 5 of its 5 ligands already.", "atoms_tried": 3, "largest_move_of_the_rest_Å": 0.31}, {"leaves_as": "WO₂F₂(g)", "its_unpaired_electrons_in_r²SCAN+rVV10": 0, "energy_eV": {"r²SCAN+rVV10": 2.63, "RPBE": 1.77, "rev-vdW-DF2": 2.41}, "methods_on_the_sign": "they agree", "bonds_cut": {"W–F": 3, "W–O": 4}, "net_bonds_gained_by_the_rest": {"W–F": 4}, "its_ligands": "It had 3 of its 4 ligands, and took 1 from other atoms.", "atoms_tried": 3, "largest_move_of_the_rest_Å": 3.56}, {"leaves_as": "WOF₄(g)", "its_unpaired_electrons_in_r²SCAN+rVV10": 0, "energy_eV": {"r²SCAN+rVV10": 0.6, "RPBE": -0.54, "rev-vdW-DF2": 0.36}, "methods_on_the_sign": "they disagree, though the two with dispersion agree", "bonds_cut": {"W–F": 1, "W–O": 1}, "net_bonds_gained_by_the_rest": {"W–F": 1}, "its_ligands": "It had 5 of its 5 ligands already.", "atoms_tried": 3, "largest_move_of_the_rest_Å": 2.79}], "from_the_starting_surface": [{"leaves_as": "W(g)", "its_unpaired_electrons_in_r²SCAN+rVV10": 6, "energy_eV": {"r²SCAN+rVV10": 9.83, "RPBE": 8.73, "rev-vdW-DF2": 10.1}, "methods_on_the_sign": "they agree", "bonds_cut": {"W–W": 6, "W–O": 1}, "atoms_tried": 2, "largest_move_of_the_rest_Å": 0.37}]}, "the_modified_layer": {"about": "All in r²SCAN+rVV10, as means over each group. For the surface's own atoms, two numbers are the values before and after the modification. Bonds are judged by distance. A back bond joins two of the starting surface's atoms, other than H and terminal groups, and counts as broken once it's 25% longer or another atom has gone into it. ICOHP (more negative for a stronger covalent bond, and not a bond energy) and the bond order ICOBI come from our DFT code's own, still provisional projection, and compare only between bonds of the same elements. Bader's charges are left out where their basins are in doubt. Löwdin's depend on the projection, and show only trends.", "added_atoms": [{"atoms": "9 F, bonded to 1 W", "height_over_those_Å": 0.89, "Bader_charge_e": -0.59, "Löwdin_charge_e": -0.36, "F–W": {"length_Å": 1.845, "ICOHP_eV": -6.82, "ICOBI": 0.82}}, {"atoms": "8 F, bonded to 2 W", "height_over_those_Å": 1.25, "Bader_charge_e": -0.68, "Löwdin_charge_e": -0.43, "F–W": {"length_Å": 2.081, "range_Å": [2.0, 2.16], "ICOHP_eV": -3.19, "ICOBI": 0.33}}, {"atoms": "4 F, bonded to 1 W, with at least one of those over 0.6 Å above it", "height_over_those_Å": -1.0, "Bader_charge_e": -0.59, "Löwdin_charge_e": -0.37, "F–W": {"length_Å": 1.845, "ICOHP_eV": -6.8, "ICOBI": 0.81}}, {"atoms": "3 F, bonded to 3 W", "height_over_those_Å": 1.39, "Bader_charge_e": -0.69, "Löwdin_charge_e": -0.43, "F–W": {"length_Å": 2.204, "range_Å": [2.09, 2.31], "ICOHP_eV": -2.17, "ICOBI": 0.22}}], "lowest_and_highest_added_atom_over_the_starting_top_Å": [-1.36, 4.73], "mean_distance_to_the_nearest_like_added_atom_Å": {"F": 2.57}, "the_surface's_atoms": [{"atoms": "8 W, bonded to 1 F of the added atoms", "rise_Å": -0.03, "Bader_charge_e": [0.46, 0.76], "change_of_Löwdin_charge_e": 0.2, "back_bonds_an_atom": {"before": 7.9, "kept": 7.1, "broken": 0.8}, "kept_back_bonds": {"to": "O, W", "length_Å": [2.607, 2.598], "ICOHP_eV": [-2.6, -2.64], "ICOBI": [0.5, 0.518]}}, {"atoms": "5 W, bonded to 2 F of the added atoms", "rise_Å": 0.0, "Bader_charge_e": [0.44, 0.87], "change_of_Löwdin_charge_e": 0.32, "back_bonds_an_atom": {"before": 7.2, "kept": 6.6, "broken": 0.6}, "kept_back_bonds": {"to": "O, W", "length_Å": [2.627, 2.628], "ICOHP_eV": [-2.66, -2.56], "ICOBI": [0.54, 0.531]}}, {"atoms": "1 W, bonded to 3 F of the added atoms", "rise_Å": 0.09, "Bader_charge_e": [0.38, 1.34], "change_of_Löwdin_charge_e": 0.64, "back_bonds_an_atom": {"before": 7.0, "kept": 6.0, "broken": 1.0}, "kept_back_bonds": {"to": "O, W", "length_Å": [2.628, 2.628], "ICOHP_eV": [-2.57, -2.53], "ICOBI": [0.51, 0.506]}}, {"atoms": "1 lifted W, bonded to 3 F of the added atoms", "rise_Å": 3.31, "Bader_charge_e": [0.65, 3.3], "change_of_Löwdin_charge_e": 1.64, "back_bonds_an_atom": {"before": 8.0, "kept": 2.0, "broken": 6.0, "new": {"O": 1.0}}, "kept_back_bonds": {"to": "O", "length_Å": [2.056, 1.926], "ICOHP_eV": [-4.04, -6.35], "ICOBI": [0.493, 0.803]}}, {"atoms": "1 W, bonded to 4 F of the added atoms", "rise_Å": -0.06, "Bader_charge_e": [0.38, 1.24], "change_of_Löwdin_charge_e": 0.62, "back_bonds_an_atom": {"before": 7.0, "kept": 4.0, "broken": 3.0}, "kept_back_bonds": {"to": "W", "length_Å": [2.69, 2.765], "ICOHP_eV": [-2.76, -2.38], "ICOBI": [0.645, 0.574]}}, {"atoms": "2 lifted W, bonded to 5 F of the added atoms", "rise_Å": 4.7, "Bader_charge_e": [0.51, 3.45], "change_of_Löwdin_charge_e": 1.88, "back_bonds_an_atom": {"before": 7.5, "kept": 1.0, "broken": 6.5}, "kept_back_bonds": {"to": "O", "length_Å": [2.042, 1.892], "ICOHP_eV": [-4.25, -6.82], "ICOBI": [0.516, 0.874]}}], "broken_back_bonds_in_the_cell": 19}, "levels_eV": {"work_function_before_and_after": {"r²SCAN+rVV10": [5.13, 6.49], "RPBE": [4.84, 6.19], "rev-vdW-DF2": [5.27, 6.56]}, "its_change": {"r²SCAN+rVV10": 1.36, "RPBE": 1.35, "rev-vdW-DF2": 1.29}}, "other_structures": {"others_that_r²SCAN+rVV10_relaxed_to_within_0.01_to_0.2_eV_a_cell": 2, "some_with_other_sites_or_bonds (which needn't be the next lowest)": [{"r²SCAN+rVV10_energy_above_this_one_eV_a_cell": 0.12, "added_atoms": "16 F bonded to 2 W; 4 F bonded to 1 W; 4 F bonded to 2 W, with at least one of those over 0.6 Å above it. Broken bonds of the surface's own: 28. New ones: 16."}]}, "structure": {"about": "Relaxed in r²SCAN+rVV10, in Cartesian Å, and without its 32 deepest atoms.", "cell": [[10.951, 0.0, 0.0], [-3.65, 10.325, 0.0], [0.0, 0.0, 27.0]], "added": ["F -0.26 6.38 14.58", "F 2.33 6.30 14.54", "F 0.75 0.75 14.52", "F 9.11 0.94 14.51", "F 1.03 8.58 14.37", "F 6.67 8.96 14.17", "F 3.70 9.15 13.85", "F -0.49 1.95 12.56", "F 0.97 5.40 12.52", "F -0.25 7.68 12.30", "F 5.06 7.45 12.24", "F -2.96 9.98 12.16", "F 2.77 10.26 11.58", "F 2.23 5.72 10.22", "F 8.89 3.79 10.12", "F 9.98 1.18 10.11", "F 7.81 6.19 10.08", "F 6.77 8.74 10.05", "F 3.40 3.45 10.04", "F 1.32 8.42 10.02", "F 4.17 0.83 9.87", "F 6.09 3.50 9.80", "F 6.13 1.23 8.53", "F 8.36 1.68 8.50"], "others": ["W 1.04 6.99 13.43", "W 10.37 0.28 13.34", "O 2.40 7.68 12.32", "O 5.35 10.01 12.18", "W 3.86 8.84 12.03", "O 3.98 8.49 10.10", "O 1.53 1.04 9.90", "O 5.01 6.00 9.90", "O -0.46 6.10 9.89", "O 0.52 3.54 9.89", "O -1.37 8.68 9.86", "W -0.94 2.77 8.75", "W 5.33 7.73 8.73", "W 0.08 0.15 8.71", "W 3.57 5.24 8.70", "W 0.84 5.17 8.70", "W 1.82 2.61 8.67", "W 9.06 5.27 8.67", "W 8.14 7.90 8.66", "W -0.08 7.73 8.64", "W -0.95 10.32 8.64", "W 2.68 7.85 8.62", "W 6.32 5.19 8.61", "W 4.59 2.50 8.61", "W 6.35 9.06 6.53", "W 9.11 1.29 6.53", "W 3.62 9.02 6.49", "W 0.91 9.04 6.49", "W 0.89 1.30 6.48", "W -0.01 3.88 6.48", "W 8.20 3.90 6.48", "W 1.81 6.45 6.47", "W 7.29 6.48 6.47", "W 4.55 6.46 6.47", "W 2.73 3.89 6.47", "W 5.48 3.88 6.47", "W -0.92 6.46 6.46", "W -1.83 9.03 6.45", "W 3.63 1.28 6.44", "W 6.36 1.27 6.44"]}, "run_times": ["r²SCAN+rVV10 relaxation of the starting surface in our DFT code, with other functionals' single points (72 atoms): 5,032 s on 16 vCPUs (Intel Xeon).", "r²SCAN+rVV10 relaxations of a gas in our DFT code, with other functionals' single points, 8 runs (1 to 6 atoms): 29 to 1,851 s each on 8 vCPUs (AMD EPYC, Intel Xeon).", "relaxations with the treatment undone, on the learned potential PET-MAD-S (1.6): 21 s on 32 vCPUs (AMD EPYC).", "r²SCAN+rVV10 relaxations of the surfaces that products leave behind, in our DFT code, with other functionals' single points, 2 runs (71 to 91 atoms): 1,693 to 4,393 s each on 32 vCPUs (AMD EPYC, AMD EPYC 9755).", "basin hopping on the learned potentials PET-MAD-XS and PET-MAD-S (1.6), 2 runs (96 atoms): 1,566 to 2,180 s each on 16 vCPUs (AMD EPYC, Intel Xeon).", "random changes to structures, with no calculation, 2 runs: 6 to 7 s each on 4 vCPUs (AMD EPYC).", "relaxations with a learned potential, and not DFT, 3 runs (96 atoms): 2 to 40 s each on one shared H100.", "r²SCAN+rVV10 relaxations of a coverage's candidates in our DFT code, with other functionals' single points, 3 runs (96 atoms): 5,625 to 7,096 s each on 32 vCPUs (AMD EPYC, AMD EPYC 9755).", "a look for atoms to remove, on the learned potential PET-MAD-S (1.6): 50 s on 32 vCPUs (AMD EPYC 9755)."]}